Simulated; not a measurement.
{"formula": "CrTiNbO6", "space_group": "P4_2nm", "property": "orbital make-up of the electronic states", "method": {"name": "r²SCAN+U (U = 1 eV on Cr and 1.4 eV on Ti), with Löwdin's projections of the states", "program": "our DFT code", "known_error": "In our tests on eleven compounds of Cr to Ni, VASP's U, which acts on other orbitals than our DFT code's, gave the d states 1 to 9 points more of the valence edge, in one made the lowest empty state another band's, and moved the d states' centre up by up to 0.4 eV and the anion's p down by up to 0.6 in the five where those were compared, while another choice of orbitals often changes a share by 10 to 60% of itself."}, "notes": ["Our DFT code projects the states on free atoms' orbitals, made orthogonal by Löwdin's method, and our own script averages over energy, so counts and shares are approximate.", "A shell's centre is the mean energy of the middle 80% of its filled states, over all its element's atoms, and its marks are the means around their 10% and 90% points. Its count includes its share of the bonds, so a formally empty shell has one too.", "What a shell has below the lowest energy that is counted, as in the 2s bands of N, O and F, is left out, so its count can be short.", "Energies are from the valence-band top, and states are counted down to −12 eV. A shell may have gaps between its marks, so its centre is a mean and needn't be a level. Weight in a distant band can pull a mark far out, and the centre too.", "The U lowers the filled states of the shell that it acts on and raises the empty ones, so these figures depend on its size.", "The shares of the highest filled and the lowest empty state are means over any states that are degenerate with them. Those within 0.3 eV can differ, since a flatter band nearby can outweigh that state.", "The rest of the states lies in shells that aren't named, such as most elements' outer s, or in no orbital, as between the atoms. Most metals' empty p shells aren't projected on, so their neighbours' counts and shares take in part of that weight.", "The remaining notes are on the crystal's structure and ground state.", "In our tests on oxides, the gap in r²SCAN with a U missed measured ones by 0.5 eV on average, and was about as often too wide as too narrow.", "r²SCAN+U can choose the wrong magnetic order, or give one to a crystal that really has none."], "structure": {"cell": {"a": 4.634, "c": 8.995}, "sites": [["Cr", "2a", 0, 0, 0], ["Ti", "2a", 0, 0, 0.3311], ["Nb", "2a", 0, 0, 0.667], ["O", "4c", 0.1943, 0.1943, 0.1685], ["O", "4c", 0.1951, 0.1951, 0.499], ["O", "4c", 0.1984, 0.1984, 0.8318]], "relaxed_in": "r²SCAN+U (U = 1 eV on Cr and 1.4 eV on Ti)", "starting_structure": "a calculated one from the Materials Project"}, "values": {"filled_shells": {"Cr 3d": {"electrons_per_atom": 4.0, "centre_eV": -2.14, "lower_mark_eV": -5.1, "upper_mark_eV": -0.2}, "Ti 3d": {"electrons_per_atom": 1.8, "centre_eV": -4.02, "lower_mark_eV": -5.6, "upper_mark_eV": -1.8}, "Nb 4d": {"electrons_per_atom": 2.4, "centre_eV": -4.6, "lower_mark_eV": -5.9, "upper_mark_eV": -2.2}, "O 2p": {"electrons_per_atom": 4.9, "centre_eV": -3.26, "lower_mark_eV": -5.4, "upper_mark_eV": -1.3}}, "shares_within_0.3_eV_of_the_valence_band_top_percent": {"Cr 3d": 51, "O 2p": 41, "Ti 3d": 3, "Nb 4d": 2, "the rest": 2}, "shares_within_0.3_eV_of_the_conduction_band_bottom_percent": {"Ti 3d": 42, "Nb 4d": 32, "Cr 3d": 16, "O 2p": 7, "the rest": 4}, "shares_of_the_highest_filled_state_percent": {"Cr 3d": 50, "O 2p": 44, "Ti 3d": 2, "Nb 4d": 2, "the rest": 2}, "shares_of_the_lowest_empty_state_percent": {"Nb 4d": 34, "Ti 3d": 31, "Cr 3d": 28, "O 2p": 3, "the rest": 4}}, "ground_state": {"method": "r²SCAN+U", "program": "our DFT code", "energy_above_hull_meV_per_atom": 7, "magnetic_order": "antiferromagnetic"}, "run_times": {"this_property": ["Our DFT code, r²SCAN+U single point with density of states (36 atoms, 54 k-points, 504-point k-mesh for the density of states, spin-polarised): 7.9 min on 16 vCPUs (AMD EPYC)."]}}